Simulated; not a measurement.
{"formula": "BaSrTa2O7", "space_group": "Immm", "property": "dielectric response", "method": {"name": "r²SCAN perturbation theory, at 0 K", "program": "dft", "known_error": "In our tests against measurements, in r²SCAN, electronic permittivities under 5, in transition metals' compounds, were typically 10% off (4 crystals), and static ones over 40 were from 6 to 130% too high, the largest worst (8, mostly measured at room temperature)."}, "notes": ["The indices and the reflectance, at normal incidence, hold well below the gap and above the vibrations, and the polarisability is by Clausius and Mossotti's relation. A single permittivity is a mean over directions, and the single index and the reflectance follow from the mean electronic permittivity. The principal indices are listed lowest first, and the birefringence is their spread.", "Tensors have x along a and y in the plane of a and b, and a Born tensor is that of the atom at its site's listed position, with a row for each direction of the field. An element's sites are numbered in the structure's order.", "The listed frequencies are harmonic, at Γ and transverse, with each degenerate set given once. Stability away from Γ wasn't calculated.", "The values leave out spin–orbit coupling.", "The remaining notes are on the crystal's structure and ground state.", "The gap in r²SCAN is typically 20 to 30% too narrow, by our tests."], "caution": "Some of these results are doubtful; see the notes after them.", "values": {"static_permittivity": 47.7, "electronic_permittivity": 4.28, "ionic_permittivity": 43.4, "refractive_index": 2.07, "principal_refractive_indices": [2.025, 2.079, 2.098], "birefringence": 0.073, "reflectance_below_the_gap": 0.121, "electronic_polarisability_Å3_per_formula_unit": 19.8, "static_permittivity_tensor": [[70.9, 0, 0], [0, 49.3, 0], [0, 0, 22.8]], "electronic_permittivity_tensor": [[4.32, 0, 0], [0, 4.4, 0], [0, 0, 4.1]], "born_charges_e": [{"site": "Ba", "mean": 2.84, "tensor": [[2.5, 0, 0], [0, 2.94, 0], [0, 0, 3.07]]}, {"site": "Sr1", "mean": 2.4, "tensor": [[2.58, 0, 0], [0, 2.34, 0], [0, 0, 2.29]]}, {"site": "Sr2", "mean": 2.44, "tensor": [[2.56, 0, 0], [0, 2.75, 0], [0, 0, 2.01]]}, {"site": "Ta", "mean": 7.17, "tensor": [[7.57, 0, 0], [0, 7.63, 0.28], [0, -0.31, 6.3]]}, {"site": "O1", "mean": -2.84, "tensor": [[-2.11, 0, 0], [0, -2.04, 0], [0, 0, -4.37]]}, {"site": "O2", "mean": -3.0, "tensor": [[-1.47, 0, 0], [0, -6.01, 0], [0, 0, -1.51]]}, {"site": "O3", "mean": -2.93, "tensor": [[-1.86, 0, 0], [0, -5.41, 0], [0, 0, -1.54]]}, {"site": "O4", "mean": -2.94, "tensor": [[-5.73, 0, 0], [0, -1.68, -0.02], [0, 0.05, -1.39]]}, {"site": "O5", "mean": -2.48, "tensor": [[-1.66, 0, 0], [0, -1.97, 0.42], [0, 0.28, -3.81]]}], "infrared_active_frequencies_cm-1": [71, 80, 91, 104, 108, 117, 127, 133, 164, 167, 176, 191, 209, 242, 245, 246, 302, 315, 323, 329, 342, 359, 372, 444, 548, 565, 575, 654, 776, 864], "permittivity_that_each_adds": [4.08, 1.26, 3.61, 0.51, 1.01, 2.89, 5.49, 0.28, 0.03, 8.54, 9.27, 2.42, 0.01, 0.0, 0.54, 0.1, 0.01, 0.01, 0.08, 0.77, 0.03, 0.01, 0.64, 0.0, 0.62, 0.54, 0.6, 0.03, 0.05, 0.0], "other_optical_frequencies_cm-1": [61, 66, 66, 75, 76, 91, 92, 136, 137, 186, 189, 209, 211, 240, 258, 279, 284, 288, 303, 318, 337, 340, 405, 431, 483, 506, 515, 542, 546, 562, 691, 813, 863], "highest_polar_longitudinal_frequency_cm-1": 865}, "structure": {"cell": {"a": 3.993, "b": 7.838, "c": 20.294}, "sites": [["Ba", "4i", 0, 0, 0.2378], ["Sr", "2a", 0, 0, 0], ["Sr", "2d", 0.5, 0, 0.5], ["Ta", "8l", 0, 0.2519, 0.3972], ["O", "4h", 0, 0.2129, 0.5], ["O", "4i", 0, 0, 0.3877], ["O", "4j", 0.5, 0, 0.0795], ["O", "8l", 0, 0.2464, 0.0924], ["O", "8l", 0, 0.2964, 0.3072]], "relaxed_in": "r²SCAN", "starting_structure": "a measured one from the Crystallography Open Database"}, "ground_state": {"method": "r²SCAN", "program": "dft", "energy_above_hull_meV_per_atom": 0, "magnetic_order": "none"}, "notes_on_the_results": {"notes": ["The k-mesh may be coarse for the vibrations. It wasn't refined further, since a small error in their forces would change the static permittivity by under 4%.", "Of the 43.4 that the ions add to the mean permittivity, 9.27 comes from the vibration at 176 cm⁻¹ (kinetic energy 63% O and 27% Sr), 8.54 from that at 167 cm⁻¹ (59% O and 36% Sr) and 5.49 from that at 127 cm⁻¹ (60% Sr, 20% Ta and 16% O). The lowest vibration that adds 0.1 or more is at 71 cm⁻¹ (68% Ba and 25% Ta), and adds 4.08. The polar vibrations' mean frequency, weighted by what each adds and taken over inverse squares, is 124 cm⁻¹.", "The lowest optical vibration's kinetic energy is 85% Ta and 13% Ba, and the highest one's 99% O.", "The structure's symmetry forbids piezoelectricity."]}, "run_times": {"this_property": ["r²SCAN DFPT Γ-point phonons, permittivity and Born charges with their ground state (22 atoms, 36 k-points, 36-point k-mesh for the density and further k-points of its own for the field's response): 45 s on 16 vCPUs (AMD EPYC)."]}}